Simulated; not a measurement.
{"case": "In in place of Si at the interface of NiSi(010) on Si(001)", "method": "The results below are calculated by density functional theory, and not measured. Each follows the name of its functional. The learned potential PET-MAD relaxed 207 starting structures. From its lowest and displacements of the best, r²SCAN in our DFT code (PAW, 500 eV, Gaussian smearing of 0.1 eV) relaxed 25 to 0.02 eV/Å on a shifted 3×3 k-mesh, and gave the listed sites' values on 6×6. The slab has a dipole correction. Its two ends are held, at the distance that PET-MAD's relaxation or else the clean cell gave, unless r²SCAN's stress across it was over 0.3 GPa and so reset that. HSE06, also in our DFT code, ran on the whole cell at r²SCAN's structures. Its value is its difference from r²SCAN on 4×4, added to r²SCAN's. Taking that on 3×3 instead moves the energies and shifts that are given by up to 0.02 eV. For 3 of HSE06's sites our DFT code warned that a state with a gap or unpaired electrons might lie lower, which wasn't pursued. Band edges are the bulk crystal's in the same functional, placed in the cell by the potential at its atoms. For the lower density, only each region's lowest site, and any undistorted rival of a distorted one, were relaxed again by r²SCAN in a wider cell, with spin where they had it and values on 3×3. The meshes leave a change of under about 0.03 eV between the densities unresolved. A site has spin only where a moment is given. Nothing has spin–orbit coupling.", "check_against_measurements": "This method failed its check against measurements: r²SCAN missed 14 segregation and partition energies at silicides and germanides by 0.46 eV (root mean square), against 0.28 eV for guessing zero, though nearly all of those rest on one study each and about half weren't at equilibrium. Its shifts at the lowest site missed 22 measured changes in the effective barrier, mostly at unknown densities of dopant, by 0.26 eV, against 0.29 eV for guessing no change, and had the right sign for only 11 of the 15 that were 0.1 eV or more. No measurement tested the segregation energy from the semiconductor's interior, which site is lowest, the barriers themselves, or any value in HSE06 or at the lower density.", "numerical_checks": "In 24 cases at contacts, r²SCAN single points in VASP came within 0.08 eV of our DFT code's for one segregation energy each and any shift, and a finer k-mesh moved those by up to 0.04 eV. A longer search found no lower site for that energy but for a form of Se in Si that only a dense sheet can take. A slab thinner by a fifth moved four dopants' energies at one contact by up to 0.07 eV from the semiconductor's interior and 0.13 eV from the metal's.", "limits": "This is one ordered interface at 0 K, with one dopant atom in each cell. It has no steps, dislocations, vacancies, clusters or second phases, which can dominate a real sample, and nothing tests whether so much of the dopant would dissolve.", "interface": "Calculated figures here are r²SCAN's, unless another method is named. NiSi (MnP type, space group Pnma, with a = 5.11, b = 3.35 and c = 5.57 Å before straining) is laid with its (010) face on Si(001), and its [0 0 1] direction along the semiconductor's [1 0 0]. The semiconductor has r²SCAN's own lattice, and the contact is strained to fit it, by −2.2% along that direction and +6.6% across it. This orientation was picked because it fits a small cell, and needn't be the one in which a real film grows. The Si ends in a plane of 4 Si. The next plane has 2 Si, and the one over it 4 Ni and 4 Si. At the interface, 2 Si lie off the contact's own sites, and are counted with it. The bonds from the semiconductor to the contact, up to 1.2 times the sum of the covalent radii, are 6 Si–Ni of 2.38 to 2.42 Å and 4 Si–Si of 2.37 to 2.39 Å. The slab has 29 Å of the semiconductor under 16 Å of the contact. The contact's far face is held on the strained crystal's sites, and is bare. Hydrogen closes every bond of the semiconductor's far face. The learned potential PET-MAD searched over where each crystal ends and how the two lie, with single atoms of Ni and Si added or removed, and r²SCAN relaxed 10 of its lowest structures. The lowest of those was taken. Short anneals with that potential then found no lower arrangement of the same atoms. The search may have missed a lower structure, and kept only abrupt ones, so any mixing or further reaction of the two crystals is left out. The structure wasn't compared with a measured one.", "definitions": "The segregation energy is that of the cell with In on the lowest site found at the interface, less that with it on the lowest found in one side's interior, both in place of Si. It is negative where the dopant prefers the interface, which reaches from about 3.8 Å under the boundary to 4.1 Å over it. The boundary is the height at which Si, below, meets NiSi. The energies in sites count from that lowest site at the interface. Every cell is neutral and has one dopant, so in an interior too the dopants form a sheet. Its carriers can pass to the other side, 1 to 2 nm away, so that reference isn't a bulk crystal's at a set Fermi level. The shift is the doped cell's barrier for electrons less the clean cell's, from the electrostatic potential at the deep atoms of each side, so that it includes any band bending in the first 1 to 2 nm. The barrier for holes changes by as much the other way. A barrier lies between the Fermi level and a band edge of bulk Si, and is negative where the Fermi level is in that band. In was also tried in place of Ni or as an interstitial, with DFT only where the potential put that near the lowest. Sites that replace different atoms are compared at the chemical potentials that the crystals Si and NiSi set.", "dopant_density_in_1e14_per_cm2": 1.69, "segregation_energy_eV": {"from the interior of Si": {"r2SCAN": -1.09, "HSE06": -1.24}, "from the interior of NiSi": {"r2SCAN": -0.56, "HSE06": -0.52}}, "electron_barrier_shift_eV": {"r2SCAN": 0.06, "HSE06": 0.09}, "lowest_site_at_the_interface": {"relaxed_in": "r2SCAN", "place": "the first atomic layer of Si", "sort": "in place of Si", "height_over_the_boundary_A": -0.4, "neighbours": "3 Si at 2.56 to 2.67 Å and 1 Ni at 2.60 Å", "replaces_atom": 81}, "partition_energy_eV": {"inside NiSi less inside Si": {"r2SCAN": -0.52, "HSE06": -0.72}}, "barriers_eV": {"r2SCAN": {"clean": {"for electrons": 0.51, "for holes": 0.27}, "doped": {"for electrons": 0.57, "for holes": 0.21}}, "HSE06": {"clean": {"for electrons": 0.69, "for holes": 0.46}, "doped": {"for electrons": 0.78, "for holes": 0.37}}}, "at_a_lower_density_in_r2SCAN": {"dopant_density_in_1e14_per_cm2": 0.84, "segregation_energy_eV": {"from the interior of Si": -1.21, "from the interior of NiSi": -0.61}, "electron_barrier_shift_eV": 0.04, "neighbours_at_the_interface": "3 Si at 2.56 to 2.68 Å and 1 Ni at 2.60 Å"}, "sites": [{"relaxed_in": "r2SCAN", "place": "the interior of Si", "sort": "in place of Si", "height_over_the_boundary_A": -15.3, "neighbours": "4 Si at 2.53 to 2.54 Å", "replaces_atom": 43, "counts_as_the_interface": false, "energy_eV": {"r2SCAN": 1.09, "HSE06": 1.24}}, {"relaxed_in": "r2SCAN", "place": "the seventh atomic layer of Si", "sort": "in place of Si", "height_over_the_boundary_A": -8.5, "neighbours": "4 Si at 2.52 to 2.54 Å", "replaces_atom": 57, "counts_as_the_interface": false, "energy_eV": {"r2SCAN": 1.07}}, {"relaxed_in": "r2SCAN", "place": "the third atomic layer of Si", "sort": "in place of Si", "height_over_the_boundary_A": -3.0, "neighbours": "4 Si at 2.52 to 2.58 Å", "replaces_atom": 84, "counts_as_the_interface": true, "energy_eV": {"r2SCAN": 0.75, "HSE06": 0.83}, "electron_barrier_shift_eV": {"r2SCAN": 0.12, "HSE06": 0.21}}, {"relaxed_in": "r2SCAN", "place": "the first atomic layer of Si", "sort": "in place of Si", "height_over_the_boundary_A": -0.5, "neighbours": "3 Si at 2.55 to 2.63 Å and 2 Ni at 2.60 to 2.73 Å", "replaces_atom": 86, "counts_as_the_interface": true, "energy_eV": {"r2SCAN": 0.22}, "electron_barrier_shift_eV": {"r2SCAN": 0.07}}, {"relaxed_in": "r2SCAN", "place": "the first atomic layer of Si", "sort": "in place of Si", "height_over_the_boundary_A": -0.4, "neighbours": "3 Si at 2.56 to 2.67 Å and 1 Ni at 2.60 Å", "replaces_atom": 81, "counts_as_the_interface": true, "energy_eV": {"r2SCAN": 0.0, "HSE06": 0.0}, "electron_barrier_shift_eV": {"r2SCAN": 0.06, "HSE06": 0.09}}, {"relaxed_in": "r2SCAN", "place": "the second atomic layer of NiSi", "sort": "in place of Si", "height_over_the_boundary_A": 1.5, "neighbours": "4 Ni at 2.48 to 2.75 Å and 3 Si at 2.58 to 2.75 Å", "replaces_atom": 91, "counts_as_the_interface": true, "energy_eV": {"r2SCAN": 0.27}, "electron_barrier_shift_eV": {"r2SCAN": 0.0}}, {"relaxed_in": "r2SCAN", "place": "the third atomic layer of NiSi", "sort": "in place of Si", "height_over_the_boundary_A": 3.2, "neighbours": "6 Ni at 2.53 to 2.65 Å and 2 Si at 2.70 to 2.88 Å", "replaces_atom": 93, "counts_as_the_interface": true, "energy_eV": {"r2SCAN": 0.36}, "electron_barrier_shift_eV": {"r2SCAN": -0.02}}, {"relaxed_in": "r2SCAN", "place": "the interior of NiSi", "sort": "in place of Si", "height_over_the_boundary_A": 8.1, "neighbours": "6 Ni at 2.51 to 2.58 Å and 2 Si at 2.83 to 2.84 Å", "replaces_atom": 138, "counts_as_the_interface": false, "energy_eV": {"r2SCAN": 0.56, "HSE06": 0.52}}, {"relaxed_in": "r2SCAN", "place": "the interior of NiSi", "sort": "in place of Si", "height_over_the_boundary_A": 8.1, "neighbours": "6 Ni at 2.49 to 2.58 Å and 2 Si at 2.84 to 2.86 Å", "replaces_atom": 135, "counts_as_the_interface": false, "energy_eV": {"r2SCAN": 0.61}}], "change_in_an_electrons_potential_energy": {"about": "In r²SCAN, with the dopant on that lowest site: the median over the other atoms in slices of 4 Å, against the deep atoms of Si.", "height_over_the_boundary_A": [-29, -26, -22, -18, -14, -10, -6, -2, 2, 6, 10, 14, 16], "eV": [0.0, 0.0, 0.0, 0.0, 0.0, 0.0, -0.01, -0.02, -0.02, -0.05, -0.06, -0.06, -0.06]}, "structures": {"about": "Cartesian positions in Å, both relaxed in r²SCAN. The doped one has the lowest site at the interface, and began from PET-MAD's relaxed structure. Atoms count from 1.", "cell": [[7.6993, 0.0, 0.0], [0.0, 7.6993, 0.0], [0.0, 0.0, 59.3897]], "boundary_z": 36.74, "held_atoms": [1, 2, 9, 10, 17, 18, 25, 26, 33, 34, 35, 36, 37, 38, 39, 40, 147, 148, 149, 150, 151, 152, 153, 154, 171, 172, 173, 174, 175, 176, 177, 178], "clean": ["Si 3.556 3.858 7.799", "Si 3.904 5.784 9.083", "Si 5.825 1.932 10.444", "Si 5.786 3.856 11.804", "Si 0.011 0.006 13.166", "Si 0.012 1.930 14.528", "Si 1.937 5.778 15.891", "Si 1.935 0.003 17.253", "Si 3.557 0.009 7.796", "Si 3.905 1.933 9.083", "Si 5.825 5.782 10.444", "Si 5.786 0.007 11.805", "Si 0.011 3.855 13.166", "Si 0.012 5.779 14.528", "Si 1.937 1.929 15.890", "Si 1.935 3.853 17.253", "Si 7.407 3.858 7.796", "Si 0.055 5.782 9.083", "Si 1.975 1.932 10.444", "Si 1.937 3.856 11.805", "Si 3.861 0.006 13.166", "Si 3.862 1.930 14.528", "Si 5.786 5.778 15.890", "Si 5.784 0.003 17.253", "Si 7.406 0.008 7.799", "Si 0.055 1.934 9.083", "Si 1.975 5.782 10.444", "Si 1.936 0.007 11.805", "Si 3.861 3.855 13.166", "Si 3.862 5.780 14.528", "Si 5.786 1.929 15.891", "Si 5.784 3.853 17.253", "H 2.082 3.857 7.602", "H 4.118 3.859 6.424", "H 2.084 0.009 7.591", "H 4.127 0.008 6.425", "H 0.279 3.859 6.425", "H 5.935 3.858 7.588", "H 5.932 0.008 7.600", "H 0.270 0.008 6.425", "Si 3.859 3.852 18.615", "Si 3.857 5.776 19.977", "Si 5.782 1.925 21.340", "Si 5.781 3.850 22.701", "Si 0.006 -0.002 24.063", "Si 0.001 1.922 25.426", "Si 1.928 5.769 26.794", "Si 1.928 0.003 28.147", "Si 3.855 3.844 29.509", "Si 3.859 0.002 18.615", "Si 3.858 1.926 19.977", "Si 5.782 5.775 21.338", "Si 5.780 -0.001 22.702", "Si 0.005 3.848 24.064", "Si 0.007 5.772 25.425", "Si 1.929 1.922 26.781", "Si 1.926 3.838 28.152", "Si 3.848 -0.007 29.513", "Si 0.009 3.852 18.615", "Si 0.008 5.776 19.977", "Si 1.932 1.925 21.338", "Si 1.931 3.848 22.702", "Si 3.855 -0.002 24.064", "Si 3.857 1.923 25.425", "Si 5.779 5.772 26.781", "Si 5.776 7.688 28.152", "Si -0.002 3.842 29.513", "Si 0.010 0.002 18.615", "Si 0.008 1.926 19.977", "Si 1.932 5.774 21.340", "Si 1.931 0.001 22.701", "Si 3.856 3.848 24.063", "Si 3.851 5.772 25.426", "Si 5.778 1.919 26.794", "Si 5.778 3.852 28.147", "Si 0.005 -0.005 29.509", "Si 3.829 5.765 30.875", "Si 5.771 1.904 32.279", "Si 5.777 3.892 33.576", "Si 0.016 0.007 34.948", "Si 7.343 1.905 36.366", "Si 3.870 1.921 30.871", "Si 5.776 5.771 32.189", "Si 5.762 7.633 33.616", "Si 7.671 3.826 34.983", "Si 0.278 5.784 36.328", "Ni 5.711 1.511 38.063", "Ni 5.641 5.404 40.013", "Ni 7.067 2.993 39.952", "Ni 7.149 6.713 38.418", "Si 4.907 7.123 38.496", "Si 7.265 0.743 39.878", "Si 0.269 5.192 39.936", "Si 5.413 3.681 38.493", "Ni 5.702 1.501 41.604", "Ni 5.645 5.414 43.167", "Ni 7.077 2.988 43.218", "Ni 7.123 6.811 41.546", "Si 4.842 7.041 41.595", "Si 7.313 0.703 43.198", "Si 0.212 5.178 43.202", "Si 5.453 3.766 41.587", "Si 5.757 5.413 37.058", "Si 7.679 1.916 30.875", "Si 1.922 5.754 32.279", "Si 1.927 0.042 33.577", "Si 3.866 3.857 34.947", "Si 3.494 5.755 36.365", "Si 0.021 5.770 30.871", "Si 1.927 1.921 32.189", "Si 1.912 3.784 33.616", "Si 3.821 7.676 34.983", "Si 4.127 1.934 36.328", "Ni 1.861 5.361 38.063", "Ni 1.791 1.555 40.013", "Ni 3.217 6.843 39.952", "Ni 3.299 2.863 38.418", "Si 1.058 3.274 38.496", "Si 3.416 4.592 39.878", "Si 4.119 1.342 39.936", "Si 1.563 7.531 38.493", "Ni 1.852 5.351 41.604", "Ni 1.795 1.564 43.167", "Ni 3.227 6.838 43.218", "Ni 3.274 2.961 41.546", "Si 0.992 3.191 41.595", "Si 3.464 4.552 43.198", "Si 4.061 1.329 43.202", "Si 1.604 7.615 41.587", "Si 1.907 1.563 37.058", "Ni 1.836 5.368 44.813", "Ni 1.794 1.559 46.457", "Ni 3.224 6.838 46.417", "Ni 3.272 2.939 44.824", "Si 1.011 3.174 44.820", "Si 3.465 4.565 46.432", "Si 4.068 1.321 46.430", "Si 1.603 7.654 44.816", "Ni 1.843 5.353 48.039", "Ni 1.795 1.554 49.633", "Ni 3.222 6.834 49.646", "Ni 3.274 2.944 48.051", "Si 0.991 3.185 48.040", "Si 3.461 4.565 49.681", "Si 4.069 1.315 49.676", "Si 1.602 7.620 48.042", "Ni 1.846 5.352 51.273", "Ni 1.801 1.547 52.890", "Ni 3.231 6.826 52.890", "Ni 3.276 2.932 51.273", "Si 1.002 3.167 51.273", "Si 3.466 4.553 52.890", "Si 4.075 1.312 52.890", "Si 1.611 7.626 51.273", "Ni 5.685 1.518 44.813", "Ni 5.644 5.409 46.457", "Ni 7.074 2.988 46.417", "Ni 7.122 6.789 44.824", "Si 4.860 7.024 44.820", "Si 7.315 0.715 46.432", "Si 0.219 5.170 46.430", "Si 5.453 3.804 44.816", "Ni 5.693 1.503 48.039", "Ni 5.645 5.404 49.633", "Ni 7.072 2.984 49.646", "Ni 7.124 6.794 48.051", "Si 4.840 7.035 48.040", "Si 7.311 0.716 49.681", "Si 0.220 5.164 49.676", "Si 5.452 3.770 48.042", "Ni 5.695 1.502 51.273", "Ni 5.651 5.397 52.890", "Ni 7.080 2.977 52.890", "Ni 7.125 6.782 51.273", "Si 4.851 7.017 51.273", "Si 7.315 0.703 52.890", "Si 0.225 5.162 52.890", "Si 5.460 3.776 51.273"], "doped": ["Si 3.556 3.858 7.697", "Si 3.904 5.784 8.981", "Si 5.826 1.936 10.342", "Si 5.790 3.862 11.703", "Si 0.017 0.014 13.066", "Si 0.020 1.940 14.427", "Si 1.946 5.792 15.791", "Si 1.947 0.019 17.153", "Si 3.557 0.009 7.695", "Si 3.905 1.933 8.981", "Si 5.825 5.786 10.342", "Si 5.791 0.012 11.703", "Si 0.017 3.864 13.065", "Si 0.021 5.790 14.428", "Si 1.946 1.942 15.790", "Si 1.947 3.867 17.153", "Si 7.407 3.858 7.694", "Si 0.055 5.782 8.982", "Si 1.976 1.936 10.342", "Si 1.941 3.862 11.704", "Si 3.866 0.014 13.065", "Si 3.870 1.940 14.428", "Si 5.796 5.792 15.791", "Si 5.797 0.018 17.153", "Si 7.406 0.008 7.697", "Si 0.055 1.934 8.981", "Si 1.976 5.786 10.343", "Si 1.941 0.012 11.703", "Si 3.866 3.864 13.066", "Si 3.870 5.790 14.428", "Si 5.796 1.942 15.790", "Si 5.797 3.868 17.153", "H 2.082 3.857 7.500", "H 4.118 3.859 6.323", "H 2.084 0.009 7.489", "H 4.127 0.008 6.323", "H 0.279 3.859 6.324", "H 5.935 3.858 7.486", "H 5.932 0.008 7.498", "H 0.270 0.008 6.323", "Si 3.873 3.869 18.515", "Si 3.873 5.796 19.876", "Si 5.799 1.948 21.244", "Si 5.799 3.877 22.603", "Si 0.028 0.023 23.964", "Si 0.025 1.953 25.318", "Si 1.953 5.803 26.705", "Si 1.948 0.047 28.049", "Si 3.886 3.869 29.406", "Si 3.872 0.021 18.515", "Si 3.874 1.946 19.879", "Si 5.798 5.798 21.239", "Si 5.800 0.022 22.605", "Si 0.026 3.880 23.964", "Si 0.032 5.802 25.333", "Si 1.946 1.957 26.678", "Si 1.951 3.866 28.058", "Si 3.874 0.053 29.404", "Si 0.023 3.870 18.517", "Si 0.025 5.796 19.879", "Si 1.950 1.948 21.242", "Si 1.952 3.874 22.605", "Si 3.876 0.025 23.970", "Si 3.881 1.952 25.331", "Si 5.805 5.804 26.693", "Si 5.809 7.728 28.058", "Si 0.030 3.875 29.430", "Si 0.023 0.021 18.517", "Si 0.024 1.946 19.880", "Si 1.951 5.798 21.241", "Si 1.953 0.024 22.604", "Si 3.877 3.877 23.969", "Si 3.876 5.801 25.336", "Si 5.809 1.953 26.692", "Si 5.813 3.879 28.053", "Si 0.034 0.032 29.427", "Si 3.854 5.814 30.726", "Si 5.812 1.950 32.219", "Si 5.783 3.976 33.476", "Si 0.092 -0.061 34.827", "In 7.141 2.005 36.260", "Si 3.908 1.961 30.799", "Si 5.769 5.824 32.061", "Si 5.811 7.650 33.534", "Si 7.708 4.036 34.814", "Si 0.329 5.837 36.307", "Ni 5.551 1.457 38.238", "Ni 5.663 5.385 39.998", "Ni 7.078 2.988 39.938", "Ni 7.123 6.719 38.392", "Si 4.842 7.049 38.489", "Si 7.244 0.732 39.866", "Si 0.286 5.188 39.901", "Si 5.433 3.672 38.465", "Ni 5.692 1.487 41.617", "Ni 5.637 5.409 43.173", "Ni 7.072 2.982 43.211", "Ni 7.116 6.805 41.544", "Si 4.834 7.015 41.584", "Si 7.309 0.691 43.198", "Si 0.203 5.174 43.203", "Si 5.452 3.761 41.584", "Si 5.793 5.399 37.015", "Si 7.713 1.952 30.802", "Si 1.988 5.795 32.162", "Si 2.001 0.058 33.487", "Si 3.903 3.871 34.908", "Si 3.533 5.777 36.321", "Si 0.051 5.805 30.791", "Si 1.962 1.961 32.122", "Si 1.972 3.848 33.525", "Si 3.875 7.696 34.928", "Si 4.159 1.941 36.322", "Ni 1.903 5.374 38.043", "Ni 1.766 1.565 39.999", "Ni 3.173 6.806 39.970", "Ni 3.325 2.865 38.430", "Si 1.072 3.273 38.424", "Si 3.432 4.570 39.891", "Si 4.054 1.306 39.992", "Si 1.537 7.534 38.486", "Ni 1.830 5.343 41.601", "Ni 1.784 1.556 43.182", "Ni 3.216 6.829 43.209", "Ni 3.265 2.952 41.560", "Si 0.986 3.184 41.589", "Si 3.454 4.548 43.198", "Si 4.045 1.319 43.202", "Si 1.586 7.620 41.583", "Si 1.947 1.566 37.073", "Ni 1.831 5.362 44.814", "Ni 1.790 1.554 46.452", "Ni 3.219 6.834 46.429", "Ni 3.266 2.935 44.825", "Si 1.001 3.172 44.820", "Si 3.458 4.562 46.432", "Si 4.067 1.317 46.427", "Si 1.595 7.641 44.822", "Ni 1.837 5.349 48.046", "Ni 1.792 1.553 49.634", "Ni 3.221 6.833 49.644", "Ni 3.271 2.940 48.048", "Si 0.987 3.180 48.039", "Si 3.461 4.561 49.679", "Si 4.066 1.315 49.678", "Si 1.597 7.621 48.043", "Ni 1.846 5.352 51.273", "Ni 1.801 1.547 52.890", "Ni 3.231 6.826 52.890", "Ni 3.276 2.932 51.273", "Si 1.002 3.167 51.273", "Si 3.466 4.553 52.890", "Si 4.075 1.312 52.890", "Si 1.611 7.626 51.273", "Ni 5.678 1.511 44.796", "Ni 5.639 5.402 46.454", "Ni 7.066 2.984 46.417", "Ni 7.111 6.784 44.828", "Si 4.846 7.016 44.821", "Si 7.305 0.714 46.429", "Si 0.215 5.165 46.431", "Si 5.447 3.797 44.814", "Ni 5.688 1.502 48.044", "Ni 5.643 5.403 49.635", "Ni 7.071 2.982 49.648", "Ni 7.121 6.790 48.048", "Si 4.842 7.032 48.041", "Si 7.309 0.712 49.680", "Si 0.216 5.162 49.680", "Si 5.449 3.770 48.045", "Ni 5.695 1.502 51.273", "Ni 5.651 5.397 52.890", "Ni 7.080 2.977 52.890", "Ni 7.125 6.782 51.273", "Si 4.851 7.017 51.273", "Si 7.315 0.703 52.890", "Si 0.225 5.162 52.890", "Si 5.460 3.776 51.273"]}, "run_times": ["r²SCAN relaxation in our DFT code, 29 runs (178 to 356 atoms): 211 to 855 s each on 16 vCPUs (AMD EPYC, Intel Xeon).", "search of the dopant's sites with the learned potential PET-MAD (178 atoms): 798 s on 16 vCPUs (AMD EPYC).", "r²SCAN single point in our DFT code, 25 runs (2 to 178 atoms): 3 to 798 s each on 16 vCPUs (AMD EPYC).", "run in our DFT code that needed a larger machine (178 atoms): 761 s on 16 vCPUs (AMD EPYC).", "r²SCAN relaxation in our DFT code, 4 runs (178 to 356 atoms): 340 to 409 s each on 32 vCPUs (AMD EPYC).", "r²SCAN single point in our DFT code, 5 runs (178 to 356 atoms): 265 to 591 s each on 32 vCPUs (AMD EPYC).", "HSE06 single point in our DFT code, 5 runs (178 atoms): 420 to 1,271 s each on 60 vCPUs (AMD EPYC, Intel Xeon).", "HSE06 single point in our DFT code, 5 runs (178 atoms): 417 to 528 s each on 32 vCPUs (AMD EPYC).", "r²SCAN band edges of a bulk crystal in our DFT code, 2 runs (2 atoms): 5 s each on 16 vCPUs (AMD EPYC).", "HSE06 band edges of a bulk crystal in our DFT code (2 atoms): 7 s on 16 vCPUs (AMD EPYC)."]}